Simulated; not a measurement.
{"formula": "Ni3RhZn4", "space_group": "Pmmm", "property": "optical response and colour of a metal", "method": {"name": "r²SCAN", "program": "dft", "known_error": "In our tests on 21 metals, its reflectance near 633 nm missed the measured one by 4 percentage points in the median, but by 19 to 28 in copper, TiN and AuAl₂, and in an earlier test by 38 in VN."}, "notes": ["The spectrum is that of independent particles, without local fields or spin–orbit coupling. The free electrons' damping isn't calculated, but taken as 0.1 eV. The transitions between bands are smeared by 0.1 eV, and their lifetimes, which would smooth peaks and dips, are left out.", "A reflectance is a flat surface's at normal incidence, and the colour is that of its mirror reflection in daylight. They and ε are means over polarisations. The film is free-standing and has that mean ε, and the sunlight is AM1.5G. The sphere is far smaller than the wavelength, and a value for a range is a mean over photon energy.", "The lowest plasmon is taken as the first energy at which ε₁ rises through zero with an ε₂ under 2, or under 5 if that zero is sharp. The strongest peak of energy loss can lie far higher. Over 8 eV ε₁ often grazes zero, so the plasmon can be many eV wide, and another zero could have counted. Its energy hasn't been tested against measurement."], "structure": {"cell": {"a": 3.014, "b": 4.005, "c": 7.983}, "sites": [["Ni", "1a", 0, 0, 0], ["Ni", "2r", 0, 0.5, 0.2441], ["Rh", "1c", 0, 0, 0.5], ["Zn", "1f", 0.5, 0.5, 0], ["Zn", "1h", 0.5, 0.5, 0.5], ["Zn", "2s", 0.5, 0, 0.242]], "relaxed_in": "r²SCAN", "starting_structure": "a calculated one from the Alexandria database"}, "values": {"unscreened_plasma_energy_of_free_electrons_eV": 4.95, "least_unscreened_plasma_energy_over_polarisations_eV": 4.65, "polarisation_of_plasmon_and_onset": "along a", "lowest_plasmon_eV": 13.36, "interband_onset_eV": null, "reflectance_percent": {"450 nm": 49, "550 nm": 60, "633 nm": 61, "650 nm": 62}, "permittivity_at_633_nm": {"ε1": -7.3, "ε2": 19}, "interband_ε2": {"0.5 eV": 34, "0.75 eV": 31, "1 eV": 32, "1.25 eV": 28, "1.5 eV": 25, "2 eV": 18, "3 eV": 8.0, "5 eV": 9.1}, "plasmonic_quality_−ε1/ε2_at_633_nm": 0.39, "colour_CIELAB": {"L*": 81, "a*": -2, "b*": 9, "C*": 10}, "sunlight_absorbed_by_an_opaque_piece_percent": 39, "daylight_through_a_10_nm_film_percent": 28, "width_of_hyperbolic_range_eV": 0.0, "absorption_of_a_small_sphere_in_water_um2_per_um3": {"400 to 700 nm": 23, "700 to 1350 nm": 5.2}, "mean_interband_ε2_from_800_to_2500_nm": 30}, "ground_state": {"method": "r²SCAN", "program": "dft", "energy_above_hull_meV_per_atom": 3, "magnetic_order": "none"}, "notes_on_the_results": {"notes": ["The free electrons' plasma energy is 4.95 eV (5.5 along a, 4.7 along b and 4.7 along c). The plasmon is given for light polarised along a, where the crystal conducts best. That polarisation's ε₁ first rises through zero at 3.32 eV, but with an ε₂ of 6.4 that is too damped to count as a plasmon. The lowest zero that is sharp, or has little loss, is the plasmon at 13.36 eV.", "Up to 8 eV, the mean ε₂ of the transitions between bands has a local peak of 12 at 4.6 eV. For light polarised along a, the ε₂ of the transitions between bands is already over 1 at 0.3 eV, the lowest energy that is looked at, so no onset is given. A clear window, in which it stays under 1 just above the plasmon, is looked for only where the plasmon lies under 5 eV.", "At 633 nm, depending on the polarisation, it reflects 64% along a, 60% along b and 60% along c, a contrast of 4 points.", "Between 0.5 and 5 eV, a small sphere of it in water absorbs with its most prominent peak at 3.36 eV, where its cross-section for each volume is 41 μm² per μm³ and ε is −0.24 + 6.9i for the polarisation that absorbs most. By 5 eV that cross-section has risen further, to 58. The sphere's plasmon needs ε₁ near −3.5 and a small ε₂.", "From 7.03 eV to 7.52 eV, ε₁ is negative for one polarisation and positive for another, and that is the widest of several such stretches. But to count as hyperbolic it has to be larger in size than ε₂ in both, and no such range is 0.05 eV wide. Within that stretch it comes nearest at 7.39 eV, where ε is −0.11 + 5.5i along a, −0.03 + 5.3i along b and 0.13 + 5.6i along c."]}, "run_times": {"this_property": ["r²SCAN single point with independent-particle optics (8 atoms, 616 k-points, 308-point k-mesh for the optics, 113 bands, k·p interpolation between the k-points): 2.1 min on 4 vCPUs (AMD EPYC)."]}}